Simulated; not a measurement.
{"formula": "Ag2Ru2O7", "space_group": "Fd-3m", "property": "band gap", "method": {"name": "HSE06, without phonons or spin–orbit coupling", "program": "dft", "known_error": "In our tests HSE06 left no gap in two magnets that are measured to have one of about 1 eV or more."}, "notes": ["The calculation keeps the crystal's symmetry, so it could miss a gap that needs orbitals or charges to order, or atoms to pair.", "Spin–orbit coupling, which is left out, can open a gap in a partly filled 4d or 5d shell.", "The remaining notes are on the crystal's structure and ground state.", "Without a U, r²SCAN can turn an insulating oxide or halide with moments into a metal.", "r²SCAN can give a metal moments that are too large, or that the real one lacks, and can choose the wrong order."], "caution": "The crystal's structure or ground state is in some doubt; see the notes after the results.", "values": {"band_gap_eV": 0.0}, "structure": {"origin_choice": 2, "cell": {"a": 10.085}, "sites": [["Ag", "16c", 0, 0, 0], ["Ru", "16d", 0.5, 0.5, 0.5], ["O", "8a", 0.125, 0.125, 0.125], ["O", "48f", 0.4311, 0.125, 0.125]], "relaxed_in": "r²SCAN", "starting_structure": "a guess, made by putting other elements into another crystal's structure, and relaxing or resizing it with learned potentials"}, "ground_state": {"method": "r²SCAN", "program": "dft", "energy_above_hull_meV_per_atom": 0, "band_gap_eV": 0.0, "magnetic_order": "ferrimagnetic"}, "notes_on_the_results": {"notes": ["It isn't counted as a half-metal in HSE06: the minority spin has a gap of 0.93 eV, but the Fermi level lies at or beyond its lower edge.", "The remaining notes are on the crystal's structure and ground state.", "In its magnetic order, a distortion strains the crystal by up to 0.4% and shifts atoms by up to 0.09 Å, which is averaged out in the structure that is given.", "The ground state leaves out spin–orbit coupling, which is strong on Ru, and can change or remove the moments, and with them the order and any gap."]}, "run_times": {"this_property": ["HSE06 single point with band energies, 2 runs (22 atoms, 4×4×4 k-mesh, bands at 5 k-points, spin-polarised): 2.2 to 3.0 min each on 16 vCPUs (Intel Xeon).", "PBEsol+U single point, 6 runs (22 atoms, 2×2×2 k-mesh, spin-polarised): 10 to 18 s each on 4 vCPUs (Intel Xeon), summing to 87 s.", "PBEsol+U search for the lowest filling of the orbitals (22 atoms, 2×2×2 k-mesh, spin-polarised, light settings): 14 s on 4 vCPUs (Intel Xeon).", "Together these used 91 vCPU-minutes."]}}